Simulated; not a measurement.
{"formula": "YScIn", "space_group": "P6_3/mmc", "property": "Bader charges", "method": {"name": "r²SCAN, with Bader's analysis of the density", "program": "our DFT code", "known_error": "In our tests on over 100 crystals, our DFT code's and VASP's mean charges of an element differed by 0.01 e in the median, and by about 0.3 e at most, in perchlorates, where our DFT code's match a calculation with all the electrons."}, "notes": ["A Bader charge is not an oxidation state: in a salt it's usually smaller, and in an alloy it also counts how the atoms share the space.", "Our own script averages the atoms' charges, and gives any maximum of the density on a bond between two like atoms of a non-metal or metalloid to those atoms.", "Electrons between the atoms, as in an electride, count as an atom's unless the density has a maximum there."], "caution": "The crystal's structure or ground state is in some doubt; see the notes after the results.", "values": {"mean_charges_e": {"Y": 1.23, "Sc": 1.21, "In": -2.44}, "mean_basin_volumes_Å3": {"Y": 19.7, "Sc": 15.3, "In": 42.2}}, "structure": {"cell": {"a": 5.158, "c": 6.71}, "sites": [["Y", "2a", 0, 0, 0], ["Sc", "2c", "1/3", "2/3", 0.25], ["In", "2d", "1/3", "2/3", 0.75]], "relaxed_in": "r²SCAN", "starting_structure": "a calculated one from the Alexandria database"}, "ground_state": {"method": "r²SCAN", "program": "our DFT code", "energy_above_hull_meV_per_atom": 18, "magnetic_order": "ferromagnetic"}, "notes_on_the_results": {"notes": ["The remaining notes are on the crystal's structure and ground state.", "DFT often gives a metal weak moments that the real one lacks, so this one's may not be real."]}, "run_times": {"this_property": ["Our DFT code, r²SCAN single point with Bader charges (6 atoms, 800 k-points, spin-polarised): 58 s on 4 vCPUs (AMD EPYC)."]}}